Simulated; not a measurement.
{"formula": "Tm2ZnS4", "space_group": "Pnma", "property": "the band gap in LAK, TASK, mTASK or HLE17, semilocal stand-ins for a hybrid", "method": {"name": "a meta-GGA made for gaps, starting from the crystal as relaxed in r²SCAN", "program": "VASP 6.6.1", "settings": {"functional": "LAK"}, "run_in": "LAK", "in_general": "Each meta-GGA is self-consistent on the ground state's structure and magnetic order, without spin–orbit coupling. Against measured gaps, our mean signed errors for s–p semiconductors and for insulators over 4.5 eV were: TASK +0.1 and −0.5 eV, mTASK +0.4 and +0.5, LAK −0.2 and −2.4, HLE17 −0.3 and −1.7, and r²SCAN −0.6 and −2.5. All were low for oxides with empty d shells, and TASK averaged −0.7 in oxides and fluorides. VASP gives the levels, and our own scripts find the band edges. Any check in GPAW calls Libxc through a wrapper of our own for LAK and HLE17, and makes some of its PAW files afresh.", "caveats": ["Our PAW files hold the 4f electrons of Tm in the core, as those of a trivalent ion, so its 4f moments and levels are left out unless a method treats that shell by name."]}, "structure": {"cell": {"a": 13.311, "b": 7.748, "c": 6.253}, "sites": [["Tm", "4a", 0, 0, 0], ["Tm", "4c", 0.2345, 0.25, 0.4962], ["Zn", "4c", 0.4084, 0.25, 0.912], ["S", "4c", 0.0707, 0.25, 0.7442], ["S", "4c", 0.4099, 0.25, 0.2761], ["S", "8d", 0.1681, 0.5121, 0.2436]], "relaxed_in": "r²SCAN", "starting_structure": "a measured one from the Crystallography Open Database"}, "values": {"band_gap_in_LAK_in_eV": 3.06, "excess_of_the_least_direct_gap_over_the_band_gap_in_LAK_in_eV": 0}, "notes_on_the_results": {"notes": ["Band gap in LAK, by VASP, on the structure that r²SCAN gave: 3.06 eV, direct, at Γ.", "Band gap in r²SCAN itself, by our DFT code in the ground state: 2.78 eV, direct, at Γ."]}, "run_times": {"this_calculation": ["VASP, LAK ground state and band-edge search (28 atoms, 18 k-points): 14 min on 16 vCPUs (Intel Xeon)."]}}